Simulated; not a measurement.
{"formula": "RbCr3S3", "space_group": "P6_3/m", "property": "electric field gradients and quadrupole couplings", "method": {"name": "r²SCAN", "program": "dft", "known_error": "In our tests on 74 crystals, none a known magnet or with a U, 83 quadrupole couplings lay typically 10% from the measured ones, but small ones can be far off, and in four salts with nearly degenerate d orbitals Fe's Mössbauer splittings were mostly 1.6 to 3 times too large."}, "notes": ["The gradients are for atoms at rest. Vzz is the tensor's principal value of largest size. A coupling is the size of eQVzz/h, for the isotope's tabulated quadrupole moment Q (Stone, IAEA, INDC(NDS)-0833, 2021).", "The gradients are those of the magnetic state, whose order, uneven filling of the orbitals or slight distortion can give a site a gradient or an asymmetry that the structure's symmetry forbids. Where it makes a site's atoms differ, the largest is given. An NQR line leaves out the hyperfine field of that order, which would split it.", "The remaining notes are on the crystal's structure and ground state.", "r²SCAN can choose the wrong magnetic order, or give one to a crystal that really has none."], "caution": "The crystal's structure or ground state is in some doubt; see the notes after the results.", "structure": {"cell": {"a": 9.009, "c": 4.381}, "sites": [["Rb", "2c", "1/3", "2/3", 0.25], ["Cr", "6h", 0.0319, 0.2048, 0.25], ["S", "6h", 0.3292, 0.2765, 0.25]], "relaxed_in": "r²SCAN", "starting_structure": "a guess, made by putting other elements into another crystal's structure, and relaxing or resizing it with learned potentials"}, "values": {"sites": {"Rb": {"Vzz_1e21_V_per_m2": 2.69, "asymmetry": 0.0, "Vzz_axis": "along c", "isotope": "87Rb", "quadrupole_coupling_size_MHz": 8.68, "highest_NQR_line_MHz": 4.34}, "Cr": {"Vzz_1e21_V_per_m2": -2.61, "asymmetry": 0.8, "isotope": "53Cr", "quadrupole_coupling_size_MHz": 9.48, "highest_NQR_line_MHz": 5.22}, "S": {"Vzz_1e21_V_per_m2": -2.16, "asymmetry": 0.23, "isotope": "33S", "quadrupole_coupling_size_MHz": 3.63, "highest_NQR_line_MHz": 1.83}}}, "ground_state": {"method": "r²SCAN", "program": "dft", "energy_above_hull_meV_per_atom": 0, "magnetic_order": "antiferromagnetic"}, "notes_on_the_results": {"notes": ["The remaining notes are on the crystal's structure and ground state.", "Without a U, the gap in r²SCAN of a compound with moments on an open d shell can be several times too narrow."]}, "run_times": {"this_property": ["r²SCAN single point with electric field gradients (14 atoms, 144 k-points, spin-polarised): 45 s on 4 vCPUs (AMD EPYC)."]}}